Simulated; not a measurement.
{"formula": "AgSnSi2Te6", "space_group": "C2/c", "property": "band gap", "method": {"name": "HSE06, without phonons or spin–orbit coupling, but for the values that name the coupling", "program": "dft", "known_error": "In our tests HSE06 closed several narrow gaps, of up to 0.3 eV, and an optical one of 0.75 eV. A zero can also be false where the real crystal has a lower symmetry."}, "notes": ["The calculation keeps the crystal's symmetry, so it could miss a gap that needs orbitals or charges to order, or atoms to pair."], "values": {"band_gap_eV": 0.0, "band_gap_with_spin_orbit_eV": 0.0}, "structure": {"cell": {"a": 14.058, "b": 12.833, "c": 7.242, "beta": 106.69}, "sites": [["Ag", "4e", 0, 0.2226, 0.25], ["Sn", "4e", 0, 0.6257, 0.25], ["Si", "8f", 0.1986, 0.0724, 0.7559], ["Te", "8f", 0.1153, 0.4265, 0.1671], ["Te", "8f", 0.1276, 0.082, 0.0398], ["Te", "8f", 0.1443, 0.2458, 0.5938]], "relaxed_in": "r²SCAN+rVV10", "starting_structure": "a calculated one from the Alexandria database"}, "ground_state": {"method": "r²SCAN+rVV10", "program": "dft", "energy_above_hull_meV_per_atom": 103, "band_gap_eV": 0.0, "band_gap_with_spin_orbit_eV": 0.0, "magnetic_order": "none"}, "notes_on_the_results": {"notes": ["When HSE06 is made self-consistent with spin–orbit coupling, there is still no gap."]}, "run_times": {"this_property": ["HSE06 single point with band energies (20 atoms, 30 k-points, bands at 10 k-points): 34 s on 32 vCPUs (AMD EPYC).", "HSE06 single point (20 atoms, 30 k-points): 20 s on 32 vCPUs (AMD EPYC).", "r²SCAN+SOC single point with band energies (20 atoms, 45 k-points, with a search for the band edges over many further k-points): 3.5 min on 16 vCPUs (Intel Xeon).", "HSE06+SOC single point with band energies (20 atoms, 30 k-points, bands at 2 k-points): 13 min on 8 vCPUs (AMD EPYC).", "r²SCAN single point (20 atoms, 18 k-points): 31 s on 4 vCPUs (Intel Xeon).", "r²SCAN single point (20 atoms, 144 k-points): 18 s on 16 vCPUs (AMD EPYC).", "r²SCAN single point with band energies (20 atoms, 75 k-points, bands at 117 k-points): 74 s on 16 vCPUs (Intel Xeon).", "Together these used 3.6 vCPU-hours."]}}